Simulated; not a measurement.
{"formula": "C8H18N3S3V", "space_group": "P2_1", "property": "electric field gradients and quadrupole couplings", "method": {"name": "r²SCAN+rVV10", "program": "dft", "known_error": "In our tests on 74 crystals, 83 quadrupole couplings of various elements lay typically 10% from the measured ones, and within 25% four times in five, though small ones can be far off."}, "notes": ["The gradients are for atoms at rest. Vzz is the tensor's principal value of largest size. A coupling is the size of eQVzz/h, for the isotope's tabulated quadrupole moment Q (Stone, IAEA, INDC(NDS)-0833, 2021). A site's number counts its element's sites in the structure's order.", "Our tests had no ²H, and no ¹⁴N in a molecule. Where water or a CH₃, NH₃ or NH₄ group turns, a measured coupling is an average, and can be far smaller.", "The remaining notes are on the crystal's structure and ground state.", "In a crystal of molecules, the gap in r²SCAN+rVV10 was typically 35 to 45% narrower than by G₀W₀ in our tests."], "values": {"sites": {"N1": {"Vzz_1e21_V_per_m2": -7.42, "asymmetry": 0.03, "isotope": "14N", "quadrupole_coupling_size_MHz": 3.67, "highest_NQR_line_MHz": 2.78}, "N2": {"Vzz_1e21_V_per_m2": -4.5, "asymmetry": 0.46, "isotope": "14N", "quadrupole_coupling_size_MHz": 2.22, "highest_NQR_line_MHz": 1.92}, "N3": {"Vzz_1e21_V_per_m2": -11.3, "asymmetry": 0.27, "isotope": "14N", "quadrupole_coupling_size_MHz": 5.57, "highest_NQR_line_MHz": 4.56}, "H1": {"Vzz_1e21_V_per_m2": 2.72, "asymmetry": 0.02, "isotope": "2H", "quadrupole_coupling_size_MHz": 0.188, "highest_NQR_line_MHz": 0.142}, "H2": {"Vzz_1e21_V_per_m2": 2.6, "asymmetry": 0.07, "isotope": "2H", "quadrupole_coupling_size_MHz": 0.179, "highest_NQR_line_MHz": 0.138}, "H3": {"Vzz_1e21_V_per_m2": 2.69, "asymmetry": 0.02, "isotope": "2H", "quadrupole_coupling_size_MHz": 0.186, "highest_NQR_line_MHz": 0.14}, "H4": {"Vzz_1e21_V_per_m2": 2.68, "asymmetry": 0.07, "isotope": "2H", "quadrupole_coupling_size_MHz": 0.185, "highest_NQR_line_MHz": 0.142}, "H5": {"Vzz_1e21_V_per_m2": 2.6, "asymmetry": 0.07, "isotope": "2H", "quadrupole_coupling_size_MHz": 0.18, "highest_NQR_line_MHz": 0.138}, "H6": {"Vzz_1e21_V_per_m2": 2.61, "asymmetry": 0.07, "isotope": "2H", "quadrupole_coupling_size_MHz": 0.18, "highest_NQR_line_MHz": 0.138}, "H7": {"Vzz_1e21_V_per_m2": 2.76, "asymmetry": 0.02, "isotope": "2H", "quadrupole_coupling_size_MHz": 0.19, "highest_NQR_line_MHz": 0.144}, "H8": {"Vzz_1e21_V_per_m2": 2.81, "asymmetry": 0.03, "isotope": "2H", "quadrupole_coupling_size_MHz": 0.194, "highest_NQR_line_MHz": 0.147}, "H9": {"Vzz_1e21_V_per_m2": 2.65, "asymmetry": 0.06, "isotope": "2H", "quadrupole_coupling_size_MHz": 0.183, "highest_NQR_line_MHz": 0.14}, "H10": {"Vzz_1e21_V_per_m2": 2.66, "asymmetry": 0.05, "isotope": "2H", "quadrupole_coupling_size_MHz": 0.184, "highest_NQR_line_MHz": 0.14}, "H11": {"Vzz_1e21_V_per_m2": 2.69, "asymmetry": 0.03, "isotope": "2H", "quadrupole_coupling_size_MHz": 0.186, "highest_NQR_line_MHz": 0.141}, "H12": {"Vzz_1e21_V_per_m2": 2.78, "asymmetry": 0.04, "isotope": "2H", "quadrupole_coupling_size_MHz": 0.192, "highest_NQR_line_MHz": 0.146}, "H13": {"Vzz_1e21_V_per_m2": 2.78, "asymmetry": 0.07, "isotope": "2H", "quadrupole_coupling_size_MHz": 0.192, "highest_NQR_line_MHz": 0.148}, "H14": {"Vzz_1e21_V_per_m2": 2.78, "asymmetry": 0.07, "isotope": "2H", "quadrupole_coupling_size_MHz": 0.192, "highest_NQR_line_MHz": 0.147}, "H15": {"Vzz_1e21_V_per_m2": 2.61, "asymmetry": 0.07, "isotope": "2H", "quadrupole_coupling_size_MHz": 0.18, "highest_NQR_line_MHz": 0.138}, "H16": {"Vzz_1e21_V_per_m2": 2.6, "asymmetry": 0.08, "isotope": "2H", "quadrupole_coupling_size_MHz": 0.18, "highest_NQR_line_MHz": 0.138}, "H17": {"Vzz_1e21_V_per_m2": 2.66, "asymmetry": 0.07, "isotope": "2H", "quadrupole_coupling_size_MHz": 0.184, "highest_NQR_line_MHz": 0.141}, "H18": {"Vzz_1e21_V_per_m2": 2.65, "asymmetry": 0.06, "isotope": "2H", "quadrupole_coupling_size_MHz": 0.183, "highest_NQR_line_MHz": 0.14}, "V": {"Vzz_1e21_V_per_m2": -10.6, "asymmetry": 0.69, "Vzz_axis": "towards a neighbouring N", "isotope": "51V", "quadrupole_coupling_size_MHz": 13.3, "highest_NQR_line_MHz": 2.71}, "C1": {"Vzz_1e21_V_per_m2": 2.65, "asymmetry": 0.3}, "C2": {"Vzz_1e21_V_per_m2": 2.72, "asymmetry": 0.44}, "C3": {"Vzz_1e21_V_per_m2": 2.28, "asymmetry": 0.36}, "C4": {"Vzz_1e21_V_per_m2": 2.29, "asymmetry": 0.32}, "C5": {"Vzz_1e21_V_per_m2": 2.8, "asymmetry": 0.38}, "C6": {"Vzz_1e21_V_per_m2": 2.3, "asymmetry": 0.34}, "C7": {"Vzz_1e21_V_per_m2": 3.16, "asymmetry": 0.02}, "C8": {"Vzz_1e21_V_per_m2": 3.13, "asymmetry": 0.06}, "S1": {"Vzz_1e21_V_per_m2": 17.2, "asymmetry": 0.09, "isotope": "33S", "quadrupole_coupling_size_MHz": 28.8, "highest_NQR_line_MHz": 14.4}, "S2": {"Vzz_1e21_V_per_m2": 17.8, "asymmetry": 0.17, "isotope": "33S", "quadrupole_coupling_size_MHz": 29.9, "highest_NQR_line_MHz": 15.0}, "S3": {"Vzz_1e21_V_per_m2": 17.7, "asymmetry": 0.2, "isotope": "33S", "quadrupole_coupling_size_MHz": 29.7, "highest_NQR_line_MHz": 15.0}}}, "structure": {"cell": {"a": 7.282, "b": 11.413, "c": 7.49, "beta": 90.72}, "sites": [["N", "2a", 0.0656, 0, 0.2085], ["N", "2a", 0.277, 0.4874, 0.1967], ["N", "2a", 0.3617, 0.4842, 0.3514], ["H", "2a", -0.0233, 0.7475, 0.7572], ["H", "2a", 0.0974, 0.086, 0.4571], ["H", "2a", 0.0426, 0.2187, 0.6835], ["H", "2a", 0.1198, 0.5225, 0.5832], ["H", "2a", 0.1873, 0.8824, 0.3928], ["H", "2a", 0.1763, 0.8336, 0.1666], ["H", "2a", 0.1386, 0.3398, 0.57], ["H", "2a", 0.159, 0.7318, 0.6088], ["H", "2a", 0.216, 0.1458, 0.1243], ["H", "2a", 0.3454, 0.0429, 0.2522], ["H", "2a", 0.3633, 0.9118, -0.0072], ["H", "2a", 0.4109, 0.0554, 0.9207], ["H", "2a", 0.3777, 0.3022, 0.3476], ["H", "2a", 0.3638, 0.666, 0.359], ["H", "2a", 0.4139, 0.1021, 0.6215], ["H", "2a", 0.4048, 0.8734, 0.6556], ["H", "2a", 0.4649, 0.3703, 0.5458], ["H", "2a", 0.432, 0.5963, 0.5626], ["V", "2a", 0.1394, 0.4931, 0.0167], ["C", "2a", 0.0097, 0.5721, 0.6454], ["C", "2a", 0.101, 0.8789, 0.2712], ["C", "2a", 0.074, 0.3121, 0.6939], ["C", "2a", 0.0839, 0.6873, 0.7142], ["C", "2a", 0.2399, 0.0526, 0.1472], ["C", "2a", 0.3044, 0.9991, 0.9751], ["C", "2a", 0.4566, 0.376, 0.4001], ["C", "2a", 0.4417, 0.5936, 0.417], ["S", "2a", 0.1143, -0.0093, 0.8145], ["S", "2a", 0.2377, 0.3279, 0.8791], ["S", "2a", 0.2419, 0.6648, 0.9027]], "relaxed_in": "r²SCAN+rVV10", "starting_structure": "a measured one from the Crystallography Open Database"}, "ground_state": {"method": "r²SCAN+rVV10", "program": "dft", "energy_above_hull_meV_per_atom": 168, "magnetic_order": "none"}, "notes_on_the_results": {"notes": ["By Löwdin's projections, V's d orbitals hold 3.69 electrons, and dxy + dx²−y² − (dxz + dyz)/2 − dz² is −0.23, with z along the axis of Vzz. These counts move charge from anions to cations, so they compare only between sites with like neighbours, and to about 0.03 electron. A positive imbalance makes Vzz more positive, but uneven p orbitals, which aren't counted, often outweigh it.", "The remaining notes are on the crystal's structure and ground state.", "Its volume ends 6% smaller than in the measured structure from which it began. The calculation leaves out thermal and zero-point expansion."]}, "run_times": {"this_property": ["r²SCAN+rVV10 single point with electric field gradients (66 atoms, 72 k-points): 20 s on 16 vCPUs (AMD EPYC).", "r²SCAN+rVV10 single point (66 atoms, 72 k-points): 32 s on 16 vCPUs (AMD EPYC).", "Together these used 14 vCPU-minutes."]}}